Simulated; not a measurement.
{"series": "Wet etching of Ge(OH)₃–SiH₃, with 3 further water molecules", "what_changes": "the etchant", "about": "These values are gathered from the members' own records, and the series may have further members that aren't given here. A pair of members is compared in the methods that have both. The methods disagree on it if two put it in opposite orders, each by more than any stated margin, and it's otherwise too close to tell if one is within that margin. Signs are counted likewise. A percentage is null where the mean size is within the margin. Agreement between methods doesn't show that they're right.", "quantities": [{"quantity": "the free-energy barrier at 25 °C, in kJ/mol, as the largest rise from the separate reactants, their complex or an intermediate", "methods_and_checks": ["Each cluster is a free molecule, whose name gives the bond that breaks after a dash, or as atoms 1 and 2 of its SMILES, and one step's rate isn't a film's etch rate. The functionals' values are def2-TZVPD single points by PySCF 2.15.1, in SMD water unless another continuum is named, on B3LYP-D4's structures, which a learned potential proposed, and with B3LYP-D4's vibrations. Any CCSD(T) is Psi4 1.11's DLPNO, with MP2's correction to the basis limit and ωB97M-V's solvation. The separate reactants are the cluster alone, and the etchant with its waters, each at 1 mol/L but for water, which is pure. Every method's barrier is along the path whose top is the lowest found by ωB97M-V, though it may start from a minimum beside that path, and every method's highest free energy is on that same path, which needn't be the lowest by the other methods. These calculations missed their check against measurements. ωB97M-V's barriers are 13 kJ/mol (17%) off on average for molecules in water, and order 49 of 53 clearly different pairs rightly, but its differences are about as far off as the measured ones are large. Against films' etch rates it's 27 kJ/mol (30%) off for Si, Ge and their compounds, and 44 (54%) too low for metals' oxides. It orders only 24 of 35 clear pairs of films rightly, and wrongly makes nitride faster than silica in dilute HF, and Ge slower than Si in H₂O₂.", {"for": ["OH⁻", "H₃O⁺ (hydrolysis)", "water, helped by H₃PO₄", "water, helped by NH₃", "OH⁻ with N(CH₃)₄⁺"], "about": "Water's own path also runs in such a bath, so a barrier above water's doesn't mean that this etchant slows the step."}, {"for": ["H₃O⁺ (hydrolysis)"], "about": "H₃O⁺ has to stay beside the bond, and one of its own few waters attacks, so its barrier is probably higher than in a bath. "}, {"for": ["HF with H₃O⁺", "F⁻ with NH₄⁺", "HF₂⁻ with NH₄⁺", "OH⁻ with N(CH₃)₄⁺", "H₂O₂ with HF, as an oxidant", "H₂O₂ with F⁻, as an oxidant", "H₂O₂ with NH₃, as an oxidant", "H₂O₂ with HCl, as an oxidant", "peracetic acid with HF, as an oxidant", "H₂SO₅, as an oxidant"], "about": "The etchant's parts start together, and the cost of bringing them together from a dilute bath is left out."}, {"for": ["H₂O₂, as an oxidant", "HO₂⁻, as an oxidant", "peracetic acid, as an oxidant", "H₂O₂ with HF, as an oxidant", "H₂O₂ with F⁻, as an oxidant", "H₂O₂ with NH₃, as an oxidant", "H₂O₂ with HCl, as an oxidant", "peracetic acid with HF, as an oxidant", "H₂SO₅, as an oxidant"], "about": "In our oxidations by peroxides, ωB97M-V is on average 14 kJ/mol (about 12% of the barrier) above CCSD(T) at 100 highest saddles whose O–O is over 1.7 Å, by up to 49, but on average level with it at 292 shorter ones. So a barrier with a long O–O is probably too high, and its choice between two mechanisms with unlike O–O lengths is unreliable."}, {"for": ["H₂O₂, as an oxidant", "HO₂⁻, as an oxidant", "peracetic acid, as an oxidant", "H₂O₂ with HF, as an oxidant", "H₂O₂ with F⁻, as an oxidant", "H₂O₂ with NH₃, as an oxidant", "H₂O₂ with HCl, as an oxidant", "peracetic acid with HF, as an oxidant", "H₂SO₅, as an oxidant", "ClO⁻, as an oxidant"], "about": "The products' complex is the lowest oxidised form that was found, which may lie further steps beyond the last saddle."}, {"for": ["ClO⁻, as an oxidant"], "about": "The search sought only the transfer of the oxidant's O, and not of its Cl, which may be much faster."}], "members": [{"member": "water", "note": "Associative.", "ωB97M-V": 171.9, "PBE0-D3(BJ)": 162.8, "r²SCAN-D4": 159.8, "LC-ωPBE-D3(BJ)": 181.9, "ωB97M-V in C-PCM": 182.3}, {"member": "OH⁻", "note": "Associative.", "ωB97M-V": 80.9, "PBE0-D3(BJ)": 78.0, "r²SCAN-D4": 78.2, "LC-ωPBE-D3(BJ)": 94.6, "CCSD(T)": 86.6, "ωB97M-V in C-PCM": 70.6}, {"member": "H₃O⁺ (hydrolysis)", "note": "Dissociative.", "ωB97M-V": 231.9, "PBE0-D3(BJ)": 220.7, "r²SCAN-D4": 208.5, "LC-ωPBE-D3(BJ)": 237.6, "ωB97M-V in C-PCM": 229.7}, {"member": "HF", "note": "Associative.", "ωB97M-V": 170.5, "PBE0-D3(BJ)": 163.5, "r²SCAN-D4": 158.6, "LC-ωPBE-D3(BJ)": 182.0, "ωB97M-V in C-PCM": 183.4}, {"member": "F⁻", "note": "Associative.", "ωB97M-V": 140.9, "PBE0-D3(BJ)": 138.1, "r²SCAN-D4": 134.5, "LC-ωPBE-D3(BJ)": 160.1, "CCSD(T)": 152.6, "ωB97M-V in C-PCM": 125.6}, {"member": "HF₂⁻", "note": "Associative.", "ωB97M-V": 171.5, "PBE0-D3(BJ)": 154.7, "r²SCAN-D4": 143.8, "LC-ωPBE-D3(BJ)": 178.0, "ωB97M-V in C-PCM": 161.1}, {"member": "HF with H₃O⁺", "note": "Associative. Its zero leaves out the coming together of HF and H₃O⁺ from a dilute bath, whose free energy is +21 kJ/mol by ωB97M-V at 1 mol/L, from three waters round each.", "ωB97M-V": 195.3, "PBE0-D3(BJ)": 188.3, "r²SCAN-D4": 186.0, "LC-ωPBE-D3(BJ)": 207.2, "ωB97M-V in C-PCM": 211.8}, {"member": "F⁻ with NH₄⁺", "note": "Associative. Its zero leaves out the coming together of F⁻ and NH₄⁺ from a dilute bath, whose free energy is −6 kJ/mol by ωB97M-V at 1 mol/L, from three waters round each.", "ωB97M-V": 160.9, "PBE0-D3(BJ)": 156.7, "r²SCAN-D4": 156.6, "LC-ωPBE-D3(BJ)": 178.3, "ωB97M-V in C-PCM": 146.1}, {"member": "HF₂⁻ with NH₄⁺", "note": "Associative. Its zero leaves out the coming together of HF₂⁻ and NH₄⁺ from a dilute bath, whose free energy is +11 kJ/mol by ωB97M-V at 1 mol/L, from three waters round each. Its record lists a doubt.", "ωB97M-V": 162.2, "PBE0-D3(BJ)": 155.1, "r²SCAN-D4": 147.9, "LC-ωPBE-D3(BJ)": 175.9, "ωB97M-V in C-PCM": 166.7}, {"member": "water, helped by H₃PO₄", "note": "Direct.", "ωB97M-V": 182.1, "PBE0-D3(BJ)": 171.9, "r²SCAN-D4": 170.1, "LC-ωPBE-D3(BJ)": 189.8, "ωB97M-V in C-PCM": 191.5}, {"member": "water, helped by NH₃", "note": "Associative.", "ωB97M-V": 120.8, "PBE0-D3(BJ)": 114.8, "r²SCAN-D4": 112.9, "LC-ωPBE-D3(BJ)": 129.4, "ωB97M-V in C-PCM": 118.0}, {"member": "OH⁻ with N(CH₃)₄⁺", "note": "Associative. Its zero leaves out the coming together of C₄H₁₂N⁺ and OH⁻ from a dilute bath, whose free energy is +6 kJ/mol by ωB97M-V at 1 mol/L, from three waters round each.", "ωB97M-V": 80.9, "PBE0-D3(BJ)": 82.6, "r²SCAN-D4": 86.8, "LC-ωPBE-D3(BJ)": 94.5, "ωB97M-V in C-PCM": 80.9}, {"member": "NH₂O⁻", "note": "Associative. Its record lists a doubt.", "ωB97M-V": 99.4, "PBE0-D3(BJ)": 105.7, "r²SCAN-D4": 105.9, "LC-ωPBE-D3(BJ)": 116.7, "ωB97M-V in C-PCM": 95.0}, {"member": "H₂O₂, as an oxidant", "note": "Oxidation in several steps.", "ωB97M-V": 97.3, "PBE0-D3(BJ)": 77.7, "r²SCAN-D4": 59.6, "LC-ωPBE-D3(BJ)": 118.6, "ωB97M-V in C-PCM": 103.7}, {"member": "HO₂⁻, as an oxidant", "note": "Oxidation in several steps. Its record lists a doubt.", "ωB97M-V": 79.2, "PBE0-D3(BJ)": 65.1, "LC-ωPBE-D3(BJ)": 82.3, "ωB97M-V in C-PCM": 83.7}, {"member": "peracetic acid, as an oxidant", "note": "Oxidation in several steps.", "ωB97M-V": 66.6, "PBE0-D3(BJ)": 60.5, "LC-ωPBE-D3(BJ)": 77.4, "ωB97M-V in C-PCM": 73.3}, {"member": "H₂O₂ with HF, as an oxidant", "note": "Oxidation in several steps. Its zero leaves out the coming together of HF and H₂O₂ from a dilute bath, whose free energy is +10 kJ/mol by ωB97M-V at 1 mol/L, from three waters round each.", "ωB97M-V": 84.6, "PBE0-D3(BJ)": 68.4, "r²SCAN-D4": 35.6, "LC-ωPBE-D3(BJ)": 101.3, "ωB97M-V in C-PCM": 89.0}, {"member": "H₂O₂ with F⁻, as an oxidant", "note": "Oxidation in several steps. Its zero leaves out the coming together of F⁻ and H₂O₂ from a dilute bath, whose free energy is −6 kJ/mol by ωB97M-V at 1 mol/L, from three waters round each. Its record lists a doubt.", "ωB97M-V": 89.3, "PBE0-D3(BJ)": 72.7, "r²SCAN-D4": 51.8, "LC-ωPBE-D3(BJ)": 110.8, "ωB97M-V in C-PCM": 95.2}, {"member": "H₂O₂ with NH₃, as an oxidant", "note": "Oxidation in several steps. Its zero leaves out the coming together of NH₃ and H₂O₂ from a dilute bath, whose free energy is +3 kJ/mol by ωB97M-V at 1 mol/L, from three waters round each.", "ωB97M-V": 64.6, "PBE0-D3(BJ)": 42.8, "r²SCAN-D4": 32.5, "LC-ωPBE-D3(BJ)": 74.6, "ωB97M-V in C-PCM": 66.2}, {"member": "H₂O₂ with HCl, as an oxidant", "note": "Oxidation in several steps. Its zero leaves out the coming together of Cl⁻, H₃O⁺ and H₂O₂ from a dilute bath, whose free energy is +42 kJ/mol by ωB97M-V at 1 mol/L, from three waters round each.", "ωB97M-V": 93.4, "PBE0-D3(BJ)": 74.5, "r²SCAN-D4": 60.7, "LC-ωPBE-D3(BJ)": 109.8, "ωB97M-V in C-PCM": 91.5}, {"member": "peracetic acid with HF, as an oxidant", "note": "Oxidation in several steps. Its zero leaves out the coming together of C₂H₄O₃ and HF from a dilute bath, whose free energy is +7 kJ/mol by ωB97M-V at 1 mol/L, from three waters round each. Its record lists a doubt.", "ωB97M-V": 75.4, "PBE0-D3(BJ)": 63.0, "r²SCAN-D4": 57.2, "LC-ωPBE-D3(BJ)": 79.8, "ωB97M-V in C-PCM": 69.9}, {"member": "H₂SO₅, as an oxidant", "note": "Oxidation in several steps. Its zero leaves out the coming together of HSO₅⁻ and H₃O⁺ from a dilute bath, whose free energy is +20 kJ/mol by ωB97M-V at 1 mol/L, from three waters round each.", "ωB97M-V": 70.1, "PBE0-D3(BJ)": 66.1, "r²SCAN-D4": 59.6, "LC-ωPBE-D3(BJ)": 81.1, "ωB97M-V in C-PCM": 74.4}, {"member": "ClO⁻, as an oxidant", "note": "Oxidation in several steps.", "ωB97M-V": 32.3, "PBE0-D3(BJ)": 33.5, "r²SCAN-D4": 28.3, "LC-ωPBE-D3(BJ)": 41.7, "ωB97M-V in C-PCM": 21.6}]}, {"quantity": "the path's highest free energy above the separate reactants at 25 °C, in kJ/mol", "methods_and_checks": ["Each cluster is a free molecule, whose name gives the bond that breaks after a dash, or as atoms 1 and 2 of its SMILES, and one step's rate isn't a film's etch rate. The functionals' values are def2-TZVPD single points by PySCF 2.15.1, in SMD water unless another continuum is named, on B3LYP-D4's structures, which a learned potential proposed, and with B3LYP-D4's vibrations. Any CCSD(T) is Psi4 1.11's DLPNO, with MP2's correction to the basis limit and ωB97M-V's solvation. The separate reactants are the cluster alone, and the etchant with its waters, each at 1 mol/L but for water, which is pure. Every method's barrier is along the path whose top is the lowest found by ωB97M-V, though it may start from a minimum beside that path, and every method's highest free energy is on that same path, which needn't be the lowest by the other methods. These calculations missed their check against measurements. ωB97M-V's barriers are 13 kJ/mol (17%) off on average for molecules in water, and order 49 of 53 clearly different pairs rightly, but its differences are about as far off as the measured ones are large. Against films' etch rates it's 27 kJ/mol (30%) off for Si, Ge and their compounds, and 44 (54%) too low for metals' oxides. It orders only 24 of 35 clear pairs of films rightly, and wrongly makes nitride faster than silica in dilute HF, and Ge slower than Si in H₂O₂.", {"for": ["OH⁻", "H₃O⁺ (hydrolysis)", "water, helped by H₃PO₄", "water, helped by NH₃", "OH⁻ with N(CH₃)₄⁺"], "about": "Water's own path also runs in such a bath, so a barrier above water's doesn't mean that this etchant slows the step."}, {"for": ["H₃O⁺ (hydrolysis)"], "about": "H₃O⁺ has to stay beside the bond, and one of its own few waters attacks, so its barrier is probably higher than in a bath. "}, {"for": ["HF with H₃O⁺", "F⁻ with NH₄⁺", "HF₂⁻ with NH₄⁺", "OH⁻ with N(CH₃)₄⁺", "H₂O₂ with HF, as an oxidant", "H₂O₂ with F⁻, as an oxidant", "H₂O₂ with NH₃, as an oxidant", "H₂O₂ with HCl, as an oxidant", "peracetic acid with HF, as an oxidant", "H₂SO₅, as an oxidant"], "about": "The etchant's parts start together, and the cost of bringing them together from a dilute bath is left out."}, {"for": ["H₂O₂, as an oxidant", "HO₂⁻, as an oxidant", "peracetic acid, as an oxidant", "H₂O₂ with HF, as an oxidant", "H₂O₂ with F⁻, as an oxidant", "H₂O₂ with NH₃, as an oxidant", "H₂O₂ with HCl, as an oxidant", "peracetic acid with HF, as an oxidant", "H₂SO₅, as an oxidant"], "about": "In our oxidations by peroxides, ωB97M-V is on average 14 kJ/mol (about 12% of the barrier) above CCSD(T) at 100 highest saddles whose O–O is over 1.7 Å, by up to 49, but on average level with it at 292 shorter ones. So a barrier with a long O–O is probably too high, and its choice between two mechanisms with unlike O–O lengths is unreliable."}, {"for": ["H₂O₂, as an oxidant", "HO₂⁻, as an oxidant", "peracetic acid, as an oxidant", "H₂O₂ with HF, as an oxidant", "H₂O₂ with F⁻, as an oxidant", "H₂O₂ with NH₃, as an oxidant", "H₂O₂ with HCl, as an oxidant", "peracetic acid with HF, as an oxidant", "H₂SO₅, as an oxidant", "ClO⁻, as an oxidant"], "about": "The products' complex is the lowest oxidised form that was found, which may lie further steps beyond the last saddle."}, {"for": ["ClO⁻, as an oxidant"], "about": "The search sought only the transfer of the oxidant's O, and not of its Cl, which may be much faster."}], "members": [{"member": "water", "ωB97M-V": 171.9, "PBE0-D3(BJ)": 162.8, "r²SCAN-D4": 159.8, "LC-ωPBE-D3(BJ)": 181.9, "ωB97M-V in C-PCM": 182.3}, {"member": "OH⁻", "ωB97M-V": 80.9, "PBE0-D3(BJ)": 78.0, "r²SCAN-D4": 77.4, "LC-ωPBE-D3(BJ)": 94.6, "CCSD(T)": 86.6, "ωB97M-V in C-PCM": 70.6}, {"member": "H₃O⁺ (hydrolysis)", "ωB97M-V": 231.9, "PBE0-D3(BJ)": 220.7, "r²SCAN-D4": 208.5, "LC-ωPBE-D3(BJ)": 237.6, "ωB97M-V in C-PCM": 229.7}, {"member": "HF", "ωB97M-V": 170.5, "PBE0-D3(BJ)": 163.5, "r²SCAN-D4": 158.6, "LC-ωPBE-D3(BJ)": 182.0, "ωB97M-V in C-PCM": 183.4}, {"member": "F⁻", "ωB97M-V": 140.9, "PBE0-D3(BJ)": 138.1, "r²SCAN-D4": 134.5, "LC-ωPBE-D3(BJ)": 160.1, "CCSD(T)": 152.6, "ωB97M-V in C-PCM": 125.6}, {"member": "HF₂⁻", "ωB97M-V": 171.5, "PBE0-D3(BJ)": 154.7, "r²SCAN-D4": 143.8, "LC-ωPBE-D3(BJ)": 178.0, "ωB97M-V in C-PCM": 161.1}, {"member": "HF with H₃O⁺", "ωB97M-V": 193.7, "PBE0-D3(BJ)": 188.3, "r²SCAN-D4": 186.0, "LC-ωPBE-D3(BJ)": 207.2, "ωB97M-V in C-PCM": 206.2}, {"member": "F⁻ with NH₄⁺", "ωB97M-V": 160.9, "PBE0-D3(BJ)": 156.7, "r²SCAN-D4": 156.6, "LC-ωPBE-D3(BJ)": 178.3, "ωB97M-V in C-PCM": 146.1}, {"member": "HF₂⁻ with NH₄⁺", "ωB97M-V": 162.2, "PBE0-D3(BJ)": 155.1, "r²SCAN-D4": 147.9, "LC-ωPBE-D3(BJ)": 175.9, "ωB97M-V in C-PCM": 166.7}, {"member": "water, helped by H₃PO₄", "ωB97M-V": 182.1, "PBE0-D3(BJ)": 171.9, "r²SCAN-D4": 170.1, "LC-ωPBE-D3(BJ)": 189.8, "ωB97M-V in C-PCM": 191.5}, {"member": "water, helped by NH₃", "ωB97M-V": 120.8, "PBE0-D3(BJ)": 114.8, "r²SCAN-D4": 112.9, "LC-ωPBE-D3(BJ)": 129.4, "ωB97M-V in C-PCM": 118.0}, {"member": "OH⁻ with N(CH₃)₄⁺", "ωB97M-V": 72.8, "PBE0-D3(BJ)": 72.5, "r²SCAN-D4": 74.5, "LC-ωPBE-D3(BJ)": 87.1, "ωB97M-V in C-PCM": 64.2}, {"member": "NH₂O⁻", "ωB97M-V": 94.9, "PBE0-D3(BJ)": 94.5, "r²SCAN-D4": 93.3, "LC-ωPBE-D3(BJ)": 112.0, "ωB97M-V in C-PCM": 78.9}, {"member": "H₂O₂, as an oxidant", "ωB97M-V": 78.0, "PBE0-D3(BJ)": 73.6, "r²SCAN-D4": 59.6, "LC-ωPBE-D3(BJ)": 118.6, "ωB97M-V in C-PCM": 76.7}, {"member": "HO₂⁻, as an oxidant", "ωB97M-V": 27.0, "PBE0-D3(BJ)": 29.0, "r²SCAN-D4": 21.2, "LC-ωPBE-D3(BJ)": 53.4, "ωB97M-V in C-PCM": 15.7}, {"member": "peracetic acid, as an oxidant", "ωB97M-V": 66.6, "PBE0-D3(BJ)": 60.5, "LC-ωPBE-D3(BJ)": 77.4, "ωB97M-V in C-PCM": 73.3}, {"member": "H₂O₂ with HF, as an oxidant", "ωB97M-V": 48.9, "PBE0-D3(BJ)": 56.1, "r²SCAN-D4": 35.6, "LC-ωPBE-D3(BJ)": 101.0, "ωB97M-V in C-PCM": 56.5}, {"member": "H₂O₂ with F⁻, as an oxidant", "ωB97M-V": 58.6, "PBE0-D3(BJ)": 60.4, "LC-ωPBE-D3(BJ)": 110.8, "ωB97M-V in C-PCM": 45.0}, {"member": "H₂O₂ with NH₃, as an oxidant", "ωB97M-V": 41.4, "PBE0-D3(BJ)": 41.9, "r²SCAN-D4": 32.5, "LC-ωPBE-D3(BJ)": 74.6, "ωB97M-V in C-PCM": 38.7}, {"member": "H₂O₂ with HCl, as an oxidant", "ωB97M-V": 36.7, "PBE0-D3(BJ)": 36.4, "r²SCAN-D4": 31.6, "LC-ωPBE-D3(BJ)": 87.8, "ωB97M-V in C-PCM": 27.2}, {"member": "peracetic acid with HF, as an oxidant", "ωB97M-V": 61.7, "PBE0-D3(BJ)": 63.0, "r²SCAN-D4": 57.2, "LC-ωPBE-D3(BJ)": 74.3, "ωB97M-V in C-PCM": 69.0}, {"member": "H₂SO₅, as an oxidant", "ωB97M-V": 70.1, "PBE0-D3(BJ)": 66.1, "r²SCAN-D4": 59.6, "LC-ωPBE-D3(BJ)": 81.1, "ωB97M-V in C-PCM": 74.4}, {"member": "ClO⁻, as an oxidant", "ωB97M-V": 32.3, "PBE0-D3(BJ)": 33.5, "r²SCAN-D4": 28.3, "LC-ωPBE-D3(BJ)": 41.7, "ωB97M-V in C-PCM": 21.6}]}, {"quantity": "the free energy of the whole reaction with the neutral reagent, between separate molecules with no explicit water at 25 °C, in kJ/mol", "methods_and_checks": ["Each cluster is a free molecule, whose name gives the bond that breaks after a dash, or as atoms 1 and 2 of its SMILES, and one step's rate isn't a film's etch rate. The functionals' values are def2-TZVPD single points by PySCF 2.15.1, in SMD water unless another continuum is named, on B3LYP-D4's structures, which a learned potential proposed, and with B3LYP-D4's vibrations. Any CCSD(T) is Psi4 1.11's DLPNO, with MP2's correction to the basis limit and ωB97M-V's solvation. The separate reactants are the cluster alone, and the etchant with its waters, each at 1 mol/L but for water, which is pure.", "Against eight measured equilibria, ωB97M-V's net reactions are 28 kJ/mol (109%) too favourable for the four in which HF replaces a borate's OH, and 6 (47%) off on average for the rest.", {"for": ["HF"], "about": "Against the NBS tables (Wagman et al., J. Phys. Chem. Ref. Data 11, Suppl. 2, 1982), ωB97M-V in SMD hydrates a lone HF 14 kJ/mol (43%) too weakly, and a water 4 kJ/mol (16%) too strongly, which by itself makes the side with HF too high."}], "members": [{"member": "water", "ωB97M-V": -31.9, "PBE0-D3(BJ)": -18.5, "r²SCAN-D4": -29.5, "LC-ωPBE-D3(BJ)": -26.4, "CCSD(T)": -27.9, "ωB97M-V in C-PCM": -35.8}, {"member": "HF", "ωB97M-V": -53.8, "PBE0-D3(BJ)": -39.1, "r²SCAN-D4": -53.0, "LC-ωPBE-D3(BJ)": -48.1, "CCSD(T)": -46.5, "ωB97M-V in C-PCM": -54.9}, {"member": "H₂O₂, as an oxidant", "ωB97M-V": -444.8, "PBE0-D3(BJ)": -425.0, "r²SCAN-D4": -436.9, "LC-ωPBE-D3(BJ)": -441.3, "CCSD(T)": -454.4, "ωB97M-V in C-PCM": -447.8}, {"member": "peracetic acid, as an oxidant", "ωB97M-V": -448.2, "PBE0-D3(BJ)": -426.0, "r²SCAN-D4": -430.7, "LC-ωPBE-D3(BJ)": -445.7, "CCSD(T)": -455.0, "ωB97M-V in C-PCM": -449.2}, {"member": "H₂SO₅, as an oxidant", "ωB97M-V": -467.0, "PBE0-D3(BJ)": -447.0, "r²SCAN-D4": -451.5, "LC-ωPBE-D3(BJ)": -467.0, "CCSD(T)": -474.2, "ωB97M-V in C-PCM": -469.0}], "agreement": {"margin": 4.0, "all methods": {"on_each_member's_sign": {"agree": 5, "disagree": 0}, "on_each_pair's_order": {"agree": 9, "disagree": 1}}, "PBE0-D3(BJ) against ωB97M-V": {"on_each_member's_sign": {"agree": 5, "disagree": 0}, "on_each_pair's_order": {"agree": 9, "disagree": 0, "too_close_to_tell": 1}, "mean_difference": 18.0, "mean_absolute_difference_as_percent_of_the_mean_size": 6.2, "mean_absolute_difference_in_changes_between_members_as_percent_of_their_mean_size": 1.8}, "r²SCAN-D4 against ωB97M-V": {"on_each_member's_sign": {"agree": 5, "disagree": 0}, "on_each_pair's_order": {"agree": 9, "disagree": 0, "too_close_to_tell": 1}, "mean_difference": 8.82, "mean_absolute_difference_as_percent_of_the_mean_size": 3.1, "mean_absolute_difference_in_changes_between_members_as_percent_of_their_mean_size": 3.7}, "LC-ωPBE-D3(BJ) against ωB97M-V": {"on_each_member's_sign": {"agree": 5, "disagree": 0}, "on_each_pair's_order": {"agree": 9, "disagree": 0, "too_close_to_tell": 1}, "mean_difference": 3.44, "mean_absolute_difference_as_percent_of_the_mean_size": 1.2, "mean_absolute_difference_in_changes_between_members_as_percent_of_their_mean_size": 1.1}, "CCSD(T) against ωB97M-V": {"on_each_member's_sign": {"agree": 5, "disagree": 0}, "on_each_pair's_order": {"agree": 9, "disagree": 0, "too_close_to_tell": 1}, "mean_difference": -2.46, "mean_absolute_difference_as_percent_of_the_mean_size": 2.4, "mean_absolute_difference_in_changes_between_members_as_percent_of_their_mean_size": 3.6}, "ωB97M-V in C-PCM against ωB97M-V": {"on_each_member's_sign": {"agree": 5, "disagree": 0}, "on_each_pair's_order": {"agree": 9, "disagree": 0, "too_close_to_tell": 1}, "mean_difference": -2.2, "mean_absolute_difference_as_percent_of_the_mean_size": 0.8, "mean_absolute_difference_in_changes_between_members_as_percent_of_their_mean_size": 0.6}}}]}